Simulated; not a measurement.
{"formula": "Li2MgSnCl6", "space_group": "R3", "property": "Bader charges", "method": {"name": "r²SCAN, with Bader's analysis of the density", "program": "our DFT code", "known_error": "In our tests on over 100 crystals, our DFT code's and VASP's mean charges of an element differed by 0.01 e in the median, and by about 0.3 e at most, in perchlorates, where our DFT code's match a calculation with all the electrons."}, "notes": ["A Bader charge is not an oxidation state: in a salt it's usually smaller, and in an alloy it also counts how the atoms share the space.", "Our own script averages the atoms' charges, and gives any maximum of the density on a bond between two like atoms of a non-metal or metalloid to those atoms.", "The values leave out spin–orbit coupling.", "The remaining notes are on the crystal's structure and ground state.", "The gap of a halide in r²SCAN is typically 25 to 35% too narrow, by our tests."], "values": {"mean_charges_e": {"Li": 0.92, "Mg": 1.75, "Sn": 1.37, "Cl": -0.82}, "mean_basin_volumes_Å3": {"Li": 3.8, "Mg": 5.7, "Sn": 22.3, "Cl": 31.3}}, "structure": {"cell": {"a": 6.565, "c": 17.994}, "sites": [["Li", "3a", 0, 0, 0], ["Li", "3a", 0, 0, 0.4929], ["Mg", "3a", 0, 0, 0.6898], ["Sn", "3a", 0, 0, 0.1979], ["Cl", "9b", 0.0044, 0.335, 0.7591], ["Cl", "9b", 0.0182, 0.6257, 0.2663]], "relaxed_in": "r²SCAN", "starting_structure": "a calculated one from the Alexandria database"}, "ground_state": {"method": "r²SCAN", "program": "our DFT code", "energy_above_hull_meV_per_atom": 45, "magnetic_order": "none"}, "run_times": {"this_property": ["Our DFT code, r²SCAN single point with Bader charges (10 atoms, 6×6×6 k-mesh): 21 s on 4 vCPUs (Intel Xeon)."]}}